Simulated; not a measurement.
{"formula": "Y2FeNi", "space_group": "Amm2", "property": "relaxed structure and formation energy", "method": {"name": "r²SCAN", "program": "dft", "known_error": "On magnetic metals in our tests, it missed measured formation enthalpies by 0.08 eV per atom and volumes by 2% on average. Its competing phases and elements may have used any of our builds. Put on one zero, their energies agreed within 0.13 meV per atom in nine of ten, but about one magnetic run in fifty ended in another state."}, "notes": ["A learned potential took the relaxation's first steps, and DFT finished it. No distortion of lower symmetry was looked for, except any that an order of spins or orbitals brings, so the crystal may be unstable against one.", "The hull is built from a list of measured and predicted phases of these elements, in the same method. Most of those were relaxed by a learned potential and then loosely by DFT, which in a few left the potential's cell as it was.", "In our tests the cohesive energies of 22 transition metals missed by 0.4 eV per atom on average, and a compound carries its elements' errors in proportion.", "The states at the Fermi level are averaged over about 0.1 eV.", "A label such as Y1 counts that element's sites, in the structure's order.", "Our list of phases has no other structure of this formula, so none was compared.", "r²SCAN puts the magnetic metals Cr, Fe and Co too low in energy beside many of their compounds, so one that has been made can seem unstable, most of all where that element is among its competing phases. In our tests, the formation energies of CoSb, Co₂P, Zr₂Co, HfCo₂, FeGe, FeSi and Cr₃Si lay about 0.1 to 0.2 eV per atom above measured ones, but those of Pt's alloys with Cr or Fe (CrPt₃, FePt, FePt₃ and Fe₃Pt) lay about as far below.", "r²SCAN can give a metal moments that are too large, or that the real one lacks, and can choose the wrong order."], "structure": {"cell": {"a": 3.917, "b": 4.09, "c": 10.647}, "sites": [["Y", "2a", 0, 0, 0], ["Y", "2b", 0.5, 0, 0.2902], ["Fe", "2a", 0, 0, 0.7014], ["Ni", "2b", 0.5, 0, 0.5842]], "relaxed_in": "r²SCAN", "before_relaxation": {"source": "a calculated one from the Alexandria database", "space_group": "Amm2", "cell": {"a": 3.932, "b": 4.056, "c": 10.475}, "sites": [["Y", "2a", 0, 0, 0], ["Y", "2b", 0.5, 0, 0.2899], ["Fe", "2a", 0, 0, 0.7051], ["Ni", "2b", 0.5, 0, 0.5833]]}}, "values": {"formation_energy_eV_per_atom": -0.114, "energy_above_hull_meV_per_atom": 85, "cohesive_energy_eV_per_atom": 4.5, "band_gap_eV": 0.0, "states_at_fermi_level_per_eV_per_atom": 0.62, "unenhanced_sommerfeld_coefficient_mJ_per_K2_per_mol_of_atoms": 1.46, "density_g_per_cm3": 5.69, "volume_Å3_per_atom": 21.32, "magnetic_order": "antiferromagnetic", "kind_of_order_is_decided_in_this_method": true, "net_moment_μB_per_formula_unit": 0.0, "dimensions_of_bonding": 3, "is_polar": true, "nearest_neighbours_Å": {"Fe–Ni": 2.32, "Y–Fe": 2.96}, "neighbours": {"Y1": "3 Fe (2 at 2.96 and 1 at 3.18 Å), 4 Ni at 2.97 Å and 6 Y (4 at 3.61 and 2 at 3.66 Å)", "Y2": "4 Fe at 2.98 Å, 3 Ni (2 at 3.00 and 1 at 3.13 Å) and 6 Y (4 at 3.61 and 2 at 3.66 Å)", "Fe": "2 Ni at 2.32 Å (115° apart) and 7 Y (2 at 2.96, 4 at 2.98 and 1 at 3.18 Å)", "Ni": "2 Fe at 2.32 Å (115° apart) and 7 Y (4 at 2.97, 2 at 3.00 and 1 at 3.13 Å)"}, "shortest_distances_of_other_pairs_Å": {"Fe–Fe": 3.92, "Ni–Ni": 3.92}, "lowest_mixture_of_other_formulas": [{"formula": "Y3Ni", "space_group": "Pnma", "share_of_atoms": 0.37, "formation_energy_eV_per_atom": -0.206, "structure_is_from": "the Materials Project"}, {"formula": "Y6Fe23", "space_group": "Fm-3m", "share_of_atoms": 0.315, "formation_energy_eV_per_atom": -0.017, "structure_is_from": "the Materials Project"}, {"formula": "YNi", "space_group": "Pnma", "share_of_atoms": 0.315, "formation_energy_eV_per_atom": -0.374, "structure_is_from": "the Materials Project"}], "energy_above_that_mixture_meV_per_atom": 85}, "notes_on_the_results": {"notes": ["The formation energy is relative to hcp Y (ferromagnetic in r²SCAN, unlike the real metal; the moments lower that metal by about 40 meV per Y atom), ferromagnetic bcc Fe and ferromagnetic fcc Ni."]}, "run_times": {"relaxation_and_ground_state": ["The learned potential PET-OMat, first guess at the structure, which DFT may not use (4 atoms): 10 s on 4 vCPUs (AMD EPYC).", "r²SCAN single point, 10 runs: from 11 s (4 atoms, 120 k-points, spin-polarised) to 65 s (8 atoms, 270 k-points, spin-polarised, light settings) on 4 vCPUs (Intel Xeon), summing to 5.5 min.", "r²SCAN single point, 6 runs (spin-polarised): from 16 s (8 atoms, 288 k-points, light settings) to 97 s (16 atoms, 624 k-points) on 16 vCPUs (AMD EPYC), summing to 3.2 min.", "r²SCAN relaxation, 5 runs (spin-polarised): from 12 s (8 atoms, 240 k-points, 4 steps) to 40 s (16 atoms, 120 k-points, 5 steps) on 16 vCPUs (AMD EPYC), summing to 2.0 min.", "r²SCAN single point with band energies (8 atoms, 1,248 k-points, bands at 243 k-points, spin-polarised): 44 s on 16 vCPUs (AMD EPYC).", "Together these used 2.0 vCPU-hours."]}}